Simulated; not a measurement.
{"formula": "Mn2Rh9Zn", "space_group": "P4/mmm", "property": "Bader charges", "method": {"name": "r²SCAN, with Bader's analysis of the density", "program": "our DFT code", "known_error": "In our tests on over 100 crystals, our DFT code's and VASP's mean charges of an element differed by 0.01 e in the median, and by about 0.3 e at most, in perchlorates, where our DFT code's match a calculation with all the electrons."}, "notes": ["Sites are numbered by element in the order of the structure's list, and are given only where an element's atoms differ by 0.05 e or more.", "A Bader charge is not an oxidation state: in a salt it's usually smaller, and in an alloy it also counts how the atoms share the space.", "Our own script averages the atoms' charges, and gives any maximum of the density on a bond between two like atoms of a non-metal or metalloid to those atoms.", "Electrons between the atoms, as in an electride, count as an atom's unless the density has a maximum there.", "The remaining notes are on the crystal's structure and ground state.", "r²SCAN can give a metal moments that are too large, or that the real one lacks, and can choose the wrong order."], "caution": "The crystal's structure or ground state is in some doubt; see the notes after the results.", "values": {"mean_charges_e": {"Mn": 0.92, "Rh": -0.26, "Zn": 0.54}, "charges_of_unlike_sites_e": {"Rh1": -0.19, "Rh2": -0.3, "Rh3": -0.3, "Rh4": -0.25}, "mean_basin_volumes_Å3": {"Mn": 9.7, "Rh": 14.9, "Zn": 10.3}}, "structure": {"cell": {"a": 3.803, "c": 11.355}, "sites": [["Mn", "2g", 0, 0, 0.3321], ["Rh", "1c", 0.5, 0.5, 0], ["Rh", "2e", 0, 0.5, 0.5], ["Rh", "2h", 0.5, 0.5, 0.3339], ["Rh", "4i", 0, 0.5, 0.1675], ["Zn", "1a", 0, 0, 0]], "relaxed_in": "r²SCAN", "starting_structure": "a calculated one from the Alexandria database"}, "ground_state": {"method": "r²SCAN", "program": "our DFT code", "energy_above_hull_meV_per_atom": 48, "magnetic_order": "antiferromagnetic"}, "notes_on_the_results": {"notes": ["The remaining notes are on the crystal's structure and ground state.", "In its magnetic order, a distortion strains the crystal by up to 0.2%, which is averaged out in the structure that is given."]}, "run_times": {"this_property": ["Our DFT code, r²SCAN single point with Bader charges (24 atoms, 300 k-points, spin-polarised): 75 s on 16 vCPUs (AMD EPYC)."]}}